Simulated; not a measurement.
{"material": "A free film of tetragonal (P4₂/nmc) ZrO2 with (110) faces, 4 layers of cations thick, at its crystal's own lattice, with 2 × (H2O taken up) on each face of the cell", "series": ["A free film of tetragonal (P4₂/nmc) ZrO2 with (110) faces, 4 layers of cations thick, at its crystal's own lattice, with both faces ended alike. What changes is the ending.", "A free film of tetragonal (P4₂/nmc) ZrO2 with (110) faces, at its crystal's own lattice, with 2 × (H2O taken up) on each face of the cell. What changes is the thickness.", "A free film of a compound in the phase tetragonal (P4₂/nmc) with (110) faces, 4 layers of cations thick, at its crystal's own lattice, with 2 × (H2O taken up) on each face of the cell. What changes is the compound.", "A free film of ZrO2 with faces that come from the fluorite cube's {100}, 4 layers of cations thick, at its crystal's own lattice, with 2 × (H2O taken up) on each face of the cell. What changes is the phase and its face."], "method": "Plane-wave PAW DFT in VASP 6.6.1, with static nuclei and a 600 eV cutoff, on a neutral periodic film of Zr8O20H8 with 14 Å of vacuum and a dipole correction. It was cut from the crystal's r²SCAN+rVV10 structure (indexed on a cell of 3.595, 3.595 and 5.204 Å at 90.0°, 90.0° and 90.0°), with a face of 5.084 × 5.204 Å at 90.0°. Energies are on a 2×2 k-mesh that is shifted off Γ. Levels are on a 2×2 one with Γ, which can miss a band's edge, and so are HSE06's energies, as differences from r²SCAN+rVV10's. One-shot HSE06 is HSE06's energy and levels on r²SCAN+rVV10's orbitals, without self-consistency. There is no vibrational energy, substrate or electrode. The learned potential PET-MAD, with an electrostatic term of ours, relaxed 543 arrangements of a face on 1 cut of the crystal, with the inside held, and then 16 whole films. It also relaxed 1 start made from the forms that like films take at another thickness or strain, in a smaller cell or in a like compound. With steps from PET-MAD, r²SCAN+rVV10 relaxed 1 structure. No larger cell was searched, and no other phase unless this film or a like one fell into it. Every atom was free, with no symmetry. The other functionals' values are single points on that structure and on its crystal's. By our own marks, a film keeps its phase if at most a twentieth of its middle layers' bonds break, as few are new, and as vectors they lie within 0.3 Å of the crystal's on average, and keep 40% of the differences between their lengths. A bond that moves by over 1.2 Å counts as broken.", "known_errors": ["r²SCAN+rVV10's adsorption energies of water, with no vibrations, against 10 heats measured on oxides' powders: 39% off on average (our mark is 25%), and 10 are too large in size; the changes between them are 59% off (mark 50%), and 26 of 33 go the right way. This missed our marks.", "r²SCAN+rVV10's adsorption energies of water and ammonia, with no vibrations, against 6 from thermal desorption off single faces of TiO2 and MgO: 24% off on average (our mark is 25%), and 5 are too large in size; the changes between them are 40% off (mark 50%), and 6 of 6 go the right way. This met our marks.", "r²SCAN+rVV10's surface energies with water, against 7 measured on powders: 62% off on average (our mark is 25%), and 0 are too large in size; the changes between them are 92% off (mark 50%), and 13 of 17 go the right way. This missed our marks.", "The crystals' ionisation energies in HSE06, one-shot or self-consistent, against 9 from photoemission on oxides and GaN: 7% off on average (our mark is 10%), and 3 are too large in size; the changes between them are 71% off (mark 50%), and 24 of 27 go the right way. This missed our marks.", "A search with twice the effort, from another seed, found a lower form, by over 0.02 J/m², in 3 of 34 films with an ending or moved ions that keep their phase. The largest gain was 0.09 J/m², or 8% of their mean surface energy.", "The records give the forms so found, but a film with no such start may have missed as much.", "With hydrogen on the faces, the levels depend on which of several nearly tied arrangements is lowest. In 33 of our first 94 watered films with several forms, those within 0.1 eV of each other differed by over 0.5 eV in the vacuum's step, and by up to 1.9 eV, or 30% of an ionisation energy.", "In PBEsol, Quantum ESPRESSO's energies for each area differ from VASP's by 1.1% on average, in 82 of our bare films.", "On average over the 319 of our bare ZrO2 films that had both, one-shot HSE06 differs from self-consistent HSE06 by 0.2% in the energy for each area, +0.05 eV (+0.6%) in the ionisation energy and +0.12 eV (+2.4%) in the gap."], "doubts": ["Some of these results are doubtful; see the notes after them."], "thickness_at_the_crystal's_density_nm": 1.02, "r²SCAN+rVV10_phase": "Of the 48 bonds that its middle has as cut, it has broken 0, and it has made 0 new. As vectors they lie 0.07 Å from the crystal's, and have 96% of the differences between their lengths. The coordination there is 6.3. So it keeps its phase.", "energies": {"about": "The film's energy over that of its crystal and the gases, for the area of its two faces, so it's their mean. The cell takes up 4 H2O, as free molecules at 0 K.", "surface_energy_J_per_m2": {"r²SCAN+rVV10": -0.228, "r²SCAN": -0.256, "PBEsol": -0.293, "LDA": -0.629, "one-shot HSE06": -0.113, "HSE06": -0.118}, "the_compound's_usual_phase": "monoclinic (P2₁/c)", "the_film's_energy_over_that_phase's_crystal_and_the_gases_meV_per_cation": {"r²SCAN+rVV10": -33.2, "r²SCAN": -26.0, "PBEsol": -42.2, "LDA": -204.8, "one-shot HSE06": 50.0, "HSE06": 46.7}, "its_own_crystal's_part_of_that_meV_per_cation": {"r²SCAN+rVV10": 60.9, "r²SCAN": 79.8, "PBEsol": 78.7, "LDA": 54.7, "one-shot HSE06": 96.6, "HSE06": 95.3}, "coverage": "7.56 × (H2O taken up) per nm²", "energy_of_the_change_from_the_bare_film_eV": {"for": "each (H2O taken up)", "r²SCAN+rVV10": -2.132, "r²SCAN": -1.944, "PBEsol": -1.918, "LDA": -2.458, "one-shot HSE06": -1.749, "HSE06": -1.753, "methods_agree_on_the_sign": "yes"}}, "r²SCAN+rVV10_stress": {"about": "The film's stress beyond its crystal's, as the mean of its two faces. It's positive where a face would shrink, and x is along the cell's first axis.", "surface_stress_N_per_m": {"xx": -0.71, "yy": 0.12, "xy": 0.01}}, "levels_eV": {"the_top's_vacuum_over_the_bottom's": {"r²SCAN+rVV10": 0.01, "r²SCAN": 0.01, "PBEsol": 0.01, "LDA": 0.01, "HSE06": 0.01}, "about_the_edges": "Against the vacuum beside each face. The film's own edges are its last filled and first empty levels, wherever in the film they lie. The crystal's edges are those of the bulk, placed by the mean potential at the middle layers' cations, so they leave out surface states and confinement.", "the_film's_own_edges": {"r²SCAN+rVV10": {"top": {"ionisation_energy": 5.96, "electron_affinity": 1.22}, "bottom": {"ionisation_energy": 5.96, "electron_affinity": 1.21}, "gap": 4.74}, "one-shot HSE06": {"top": {"ionisation_energy": 6.73, "electron_affinity": 0.75}, "bottom": {"ionisation_energy": 6.72, "electron_affinity": 0.74}, "gap": 5.98}, "HSE06": {"top": {"ionisation_energy": 6.71, "electron_affinity": 0.87}, "bottom": {"ionisation_energy": 6.7, "electron_affinity": 0.86}, "gap": 5.84}}, "the_crystal's_edges": {"r²SCAN+rVV10": {"top": {"ionisation_energy": 5.98, "electron_affinity": 1.4}, "bottom": {"ionisation_energy": 5.97, "electron_affinity": 1.39}, "gap": 4.58}, "one-shot HSE06": {"top": {"ionisation_energy": 6.7, "electron_affinity": 0.91}, "bottom": {"ionisation_energy": 6.69, "electron_affinity": 0.9}, "gap": 5.79}, "HSE06": {"top": {"ionisation_energy": 6.69, "electron_affinity": 0.99}, "bottom": {"ionisation_energy": 6.68, "electron_affinity": 0.98}, "gap": 5.7}}, "change_in_the_crystal's_ionisation_energy_from_the_bare_film_as_the_faces'_mean": {"r²SCAN+rVV10": -2.2, "one-shot HSE06": -2.2, "HSE06": -2.23, "methods_agree_on_the_sign": "yes"}}, "r²SCAN+rVV10_structure": {"about": "Coordinations are Hoppe's effective ones, with their weighted bond lengths. An anion's charge is Bader's, with its hydrogens'. A face's anions are those down to 1.2 Å under its outer layer of cations.", "space_group_within_0.05_A": "P2_1/c", "its_cut_leaves_two_like_faces": true, "the_crystal": {"coordination": 6.7, "bond_A": 2.156, "bader_charge_e": 2.69, "anions": ["8 O on 4 cations at 2.23 Å, -1.34 e"]}, "layers_of_cations_from_the_top": {"coordination": [7.6, 6.3, 6.3, 7.6], "bond_A": [2.199, 2.141, 2.141, 2.199], "bader_charge_e": [2.71, 2.68, 2.68, 2.71]}, "spacings_between_them_A": [2.542, 2.536, 2.542], "their_changes_from_the_crystal's_percent": [0.0, -0.2, 0.0], "each_face's_anions_and_any_foreign_ones_inside": {"top": ["4 OH on 2 cations at 2.23 Å, -0.69 e"], "bottom": ["4 OH on 2 cations at 2.23 Å, -0.69 e"]}, "cell_A": [[5.084, 0.0, 0.0], [0.0, 5.204, 0.0], [0.0, 0.0, 25.7]], "fractional_positions": {"H": "0.2584 0.2410 0.7283; 0.2434 0.7411 0.7283; 0.5535 0.9669 0.7002; 0.9484 0.4669 0.7002; 0.0532 0.0338 0.2999; 0.4485 0.5339 0.2999; 0.7428 0.2604 0.2717; 0.7591 0.7604 0.2717", "O": "0.3147 0.1691 0.6957; 0.1871 0.6691 0.6957; 0.8176 0.3324 0.6917; 0.6842 0.8324 0.6917; 0.2357 0.2994 0.6011; 0.2660 0.7994 0.6011; 0.7346 0.2036 0.5986; 0.7671 0.7036 0.5986; 0.2493 0.2004 0.5008; 0.2524 0.7004 0.5008; 0.7525 0.3005 0.4992; 0.7492 0.8005 0.4992; 0.2671 0.2971 0.4015; 0.2346 0.7971 0.4015; 0.7659 0.2013 0.3989; 0.7357 0.7013 0.3989; 0.1841 0.1684 0.3084; 0.3176 0.6684 0.3084; 0.8148 0.8315 0.3044; 0.6869 0.3316 0.3043", "Zr": "0.5085 0.5040 0.6483; 0.9932 0.0040 0.6483; 0.4980 0.9972 0.5494; 0.0037 0.4971 0.5494; 0.9981 0.0036 0.4507; 0.5037 0.5036 0.4507; 0.0085 0.4967 0.3518; 0.4932 0.9967 0.3518"}}, "notes_on_the_results": {"doubts": ["The bare film keeps this phase only while its symmetry is held, and the ending's energy counts from that held film."]}, "run_times": ["a crystal's r²SCAN+rVV10 relaxation in VASP, with steps from PET-MAD, 2 runs (12 atoms): 274 to 305 s each on 16 vCPUs (AMD EPYC).", "a search of the faces with the learned potential PET-MAD, 5 runs (24 to 36 atoms): 225 to 468 s each on 16 vCPUs (AMD EPYC, Intel Xeon).", "a film's r²SCAN+rVV10 relaxation in VASP, with steps from PET-MAD, 7 runs (24 to 36 atoms): 284 to 2,138 s each on 16 vCPUs (AMD EPYC).", "relaxations with the learned potential PET-MAD, 4 runs (24 to 36 atoms): 34 to 58 s each on 8 vCPUs (AMD EPYC, Intel Xeon).", "a film's single points in VASP, in r²SCAN+rVV10, r²SCAN, PBEsol and the LDA, with Bader's charges by critic2, 2 runs (24 to 36 atoms): 290 to 430 s each on 16 vCPUs (AMD EPYC, Intel Xeon).", "a film's one-shot HSE06 single point in VASP, after one in r²SCAN+rVV10, 2 runs (24 to 36 atoms): 192 to 431 s each on 16 vCPUs (AMD EPYC).", "a film's HSE06 single point in VASP, after one in r²SCAN+rVV10, 2 runs (24 to 36 atoms): 1,397 to 2,037 s each on 16 vCPUs (AMD EPYC, Intel Xeon).", "a crystal's single points in VASP, in r²SCAN+rVV10, r²SCAN, PBEsol and the LDA, with Bader's charges by critic2 (12 atoms): 221 s on 8 vCPUs (AMD EPYC).", "a crystal's one-shot HSE06 single point in VASP, after one in r²SCAN+rVV10, 3 runs (12 atoms): 158 to 197 s each on 8 vCPUs (AMD EPYC).", "a crystal's HSE06 single point in VASP, after one in r²SCAN+rVV10 (12 atoms): 736 s on 16 vCPUs (AMD EPYC).", "a crystal's single points in VASP, in r²SCAN+rVV10, r²SCAN, PBEsol and the LDA, with Bader's charges by critic2, 2 runs (12 atoms): 155 to 179 s each on 16 vCPUs (AMD EPYC).", "a crystal's HSE06 single point in VASP, after one in r²SCAN+rVV10, 2 runs (12 atoms): 952 to 1,148 s each on 32 vCPUs (AMD EPYC).", "a molecule's r²SCAN+rVV10 relaxation in VASP, and its single points in the other functionals (3 atoms): 457 s on 16 vCPUs (AMD EPYC)."]}